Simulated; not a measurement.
{"formula": "SrLa2Cu2", "space_group": "P4/mbm", "property": "electric field gradients and quadrupole couplings", "method": {"name": "r²SCAN", "program": "dft", "known_error": "In our tests on 74 crystals, 83 quadrupole couplings of various elements lay typically 10% from the measured ones, and within 25% four times in five, though small ones can be far off."}, "notes": ["The gradients are for atoms at rest. Vzz is the tensor's principal value of largest size. A coupling is the size of eQVzz/h, for the isotope's tabulated quadrupole moment Q (Stone, IAEA, INDC(NDS)-0833, 2021)."], "caution": "Some of these results are doubtful; see the notes after them.", "structure": {"cell": {"a": 8.446, "c": 4.013}, "sites": [["Sr", "2a", 0, 0, 0], ["La", "4h", 0.1529, 0.6529, 0.5], ["Cu", "4g", 0.3845, 0.8845, 0]], "relaxed_in": "r²SCAN", "starting_structure": "a calculated one from the Alexandria database"}, "values": {"sites": {"Sr": {"Vzz_1e21_V_per_m2": 4.23, "asymmetry": 0.0, "isotope": "87Sr", "quadrupole_coupling_size_MHz": 31.2, "highest_NQR_line_MHz": 5.2}, "La": {"Vzz_1e21_V_per_m2": 5.86, "asymmetry": 0.64, "isotope": "139La", "quadrupole_coupling_size_MHz": 29.2, "highest_NQR_line_MHz": 5.99}, "Cu": {"Vzz_1e21_V_per_m2": -4.45, "asymmetry": 0.46, "Vzz_axis": "at right angles to c (towards a neighbouring Cu)", "isotope": "63Cu", "quadrupole_coupling_size_MHz": 23.7, "highest_NQR_line_MHz": 12.2}}}, "ground_state": {"method": "r²SCAN", "program": "dft", "energy_above_hull_meV_per_atom": 122, "magnetic_order": "none"}, "notes_on_the_results": {"notes": ["By Löwdin's projections, Cu's d orbitals hold 9.70 electrons, and dxy + dx²−y² − (dxz + dyz)/2 − dz² is −0.01, with z along the axis of Vzz. These counts move charge from anions to cations, so they compare only between sites with like neighbours, and to about 0.03 electron. A positive imbalance makes Vzz more positive, but uneven p orbitals, which aren't counted, often outweigh it.", "At Sr and La, a coarser mesh of k-points may change the gradient by up to a quarter, or by 0.04 × 10²¹ V/m² where it is small."]}, "run_times": {"this_property": ["r²SCAN single point with electric field gradients, 2 runs (10 atoms): 16 s (648 k-points) and 23 s (1,372 k-points) on 16 vCPUs (Intel Xeon).", "r²SCAN single point (10 atoms, 300 k-points): 44 s on 4 vCPUs (Intel Xeon).", "Together these used 13 vCPU-minutes."]}}